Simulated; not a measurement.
{"formula": "Ba3Ag3In", "space_group": "Cmcm", "property": "optical response and colour of a metal", "method": {"name": "r²SCAN", "program": "dft", "known_error": "In our tests on 21 metals, its reflectance near 633 nm missed the measured one by 4 percentage points in the median, but by 19 to 28 in copper, TiN and AuAl₂, and in an earlier test by 38 in VN."}, "notes": ["The spectrum is that of independent particles, without local fields or spin–orbit coupling. The free electrons' damping isn't calculated, but taken as 0.1 eV. The transitions between bands are smeared by 0.1 eV, and their lifetimes, which would smooth peaks and dips, are left out.", "A reflectance is a flat surface's at normal incidence, and the colour is that of its mirror reflection in daylight. They and ε are means over polarisations. The film is free-standing and has that mean ε, and the sunlight is AM1.5G. The sphere is far smaller than the wavelength, and a value for a range is a mean over photon energy.", "r²SCAN puts the filled d bands of Ag too high, so any transitions from them begin too low, in a true metal by some tenths of an eV.", "The lowest plasmon is taken as the first energy at which ε₁ rises through zero with an ε₂ under 2, or under 5 if that zero is sharp. The strongest peak of energy loss can lie far higher."], "structure": {"cell": {"a": 4.864, "b": 12.031, "c": 15.789}, "sites": [["Ba", "4c", 0, -0.0023, 0.25], ["Ba", "8f", 0, 0.2834, 0.0998], ["Ag", "4c", 0, 0.6952, 0.25], ["Ag", "8f", 0, 0.4301, 0.5921], ["In", "4a", 0, 0, 0]], "relaxed_in": "r²SCAN", "starting_structure": "a calculated one from the Alexandria database"}, "values": {"unscreened_plasma_energy_of_free_electrons_eV": 2.3, "least_unscreened_plasma_energy_over_polarisations_eV": 1.75, "polarisation_of_plasmon_and_onset": "along a", "lowest_plasmon_eV": 7.95, "interband_onset_eV": null, "reflectance_percent": {"450 nm": 52, "550 nm": 64, "633 nm": 65, "650 nm": 65}, "permittivity_at_633_nm": {"ε1": -8.9, "ε2": 14}, "interband_ε2": {"0.5 eV": 68, "0.75 eV": 48, "1 eV": 28, "1.25 eV": 24, "1.5 eV": 19, "2 eV": 13, "3 eV": 4.4, "5 eV": 4.0}, "plasmonic_quality_−ε1/ε2_at_633_nm": 0.65, "colour_CIELAB": {"L*": 83, "a*": -3, "b*": 9, "C*": 10}, "sunlight_absorbed_by_an_opaque_piece_percent": 39, "daylight_through_a_10_nm_film_percent": 38, "width_of_hyperbolic_range_eV": 0.0, "absorption_of_a_small_sphere_in_water_um2_per_um3": {"400 to 700 nm": 36, "700 to 1350 nm": 6.2}, "mean_interband_ε2_from_800_to_2500_nm": 35}, "ground_state": {"method": "r²SCAN", "program": "dft", "energy_above_hull_meV_per_atom": 32, "magnetic_order": "none"}, "notes_on_the_results": {"notes": ["The free electrons' plasma energy is 2.30 eV (2.8 along a, 1.8 along b and 2.3 along c). The plasmon is given for light polarised along a, where the crystal conducts best. That polarisation's ε₁ first rises through zero at 3.50 eV, but with an ε₂ of 4.2 that is too damped to count as a plasmon. With such a loss a zero counts only if its width is under a fifth of its energy, and this one's width is 3.13 eV. The lowest zero that is sharp, or has little loss, is the plasmon at 7.95 eV. By axis, the lowest plasmons are: 7.95 eV (a zero at 3.50 eV is too damped) along a, 7.87 eV (a zero at 0.21 eV is too damped) along b and 7.61 eV along c.", "For light polarised along a, the ε₂ of the transitions between bands is already over 1 at 0.3 eV, the lowest energy that is looked at, so no onset is given. A clear window, in which it stays under 1 just above the plasmon, is looked for only where the plasmon lies under 5 eV.", "At 633 nm, by axis, ε is −9.0 + 9.6i along a, −4.9 + 18i along b and −13 + 14i along c. Depending on the polarisation, it reflects 66% along a, 58% along b and 70% along c, a contrast of 13 points by the unrounded values.", "The absorption of a small sphere of it in water has no strong, clear peak between 0.5 and 5 eV, but rises to 89 μm² per μm³ by 5 eV. The sphere's plasmon needs ε₁ near −3.5 and a small ε₂.", "From 0.3 eV, the lowest energy that is looked at, to 0.74 eV, ε₁ is negative for one polarisation and positive for another, and that is the widest of several such stretches. But to count as hyperbolic it has to be larger in size than ε₂ in both, and no such range is 0.05 eV wide. Within that stretch it comes nearest at 0.52 eV, where ε is −26 + 95i along a, 13 + 53i along b and −10 + 59i along c."]}, "run_times": {"this_property": ["r²SCAN single point with independent-particle optics (14 atoms, 180 k-points, 255 bands, k·p interpolation between the k-points): 93 s on 16 vCPUs (AMD EPYC)."]}}